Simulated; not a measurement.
{"material": "amorphous SiO₂/largely crystalline HfO₂ with an oxide layer of 75% Sn and 25% Ca", "family": "dipole layers between amorphous silica and largely crystalline hafnia", "design": {"dopant": "Ca", "codopant": "Sn", "share": 75}, "added_cations_1e14_per_cm2": {"Ca": 1.81, "Sn": 5.44}, "method": "Learned potentials made this structure. NEP89 quenched the two films, and PET-MAD relaxed them, and then, with every mass set to 25 u, melted the middle of the stack at 5000 K, held it at 3200 K for 4.5 ps, cooled it to 1400 K in 9 ps and then to 100 K, and relaxed it. r²SCAN at 500 eV (PAW, Γ point, dipole correction) then relaxed it for up to 12 steps, towards 0.12 eV/Å. Atoms tagged 0 stayed where the potentials put them, and those tagged 2 moved as one body. The undoped stacks' and crystalline oxides' values were calculated beforehand in the DFT code, with the same PAW files. A threshold shift is the vacuum step of a blank, which is the same stack with a layer of HfO₂, less this stack's.", "check_against_measurements": "This method missed its check: for six elements, differences between mean shifts were 0.32 V off, where 0.25 was allowed and predicting no change gives 0.44. That supports a large change's direction, and not its size. The other quantities are unchecked. No measured shift was compared for Ca. No measured shift was compared for Sn.", "limits": "There is no silicon channel, gate metal or fixed charge, and the layer was put at the interface by hand. The potentials have no explicit long-range electrostatics. PET-MAD's energies favour large dipoles more than r²SCAN's do, so it probably exaggerates differences between layers. The slab's free faces can set its gap. The melt's height is fixed by an assumed volume for each oxide, which the added thickness mostly repeats.", "note": "This is one small glass. Its step scatters from glass to glass by 0.6 to 1.2 V, depending on the layer, so only the mean of many is a prediction. A state's shares are as the DFT code divides it among the atoms, and another division would give other shares.", "zero_of_the_shifts": "The blank only adds HfO₂ to HfO₂, which should shift nothing, yet its vacuum step lies 0.26 ± 0.05 V from that of the stack with no layer, for an unknown cause. So the zero of these shifts is unsure by about that much, and those from the blank were mostly more negative than the measured ones. This layer's mean shift is negative from the blank and positive from the stack with no layer, so the calculation doesn't show which way it moves a threshold.", "threshold_shift_of_all_cells_V": {"mean": -0.205, "standard_error": 0.081, "cells": 120, "mean_from_the_stack_with_no_layer": 0.043}, "r2SCAN": {"vacuum_step_hafnia_less_silica_eV": -2.615, "slab_gap_eV": 1.868, "highest_filled_state_shares": {"Si": 0.04, "O": 0.95, "Hf": 0.0, "Ca": 0.01, "Sn": 0.0}, "lowest_empty_state_shares": {"Si": 0.01, "O": 0.6, "Hf": 0.04, "Ca": 0.01, "Sn": 0.34}, "threshold_shift_V": 1.071, "largest_force_left_eV_per_angstrom": 0.076, "dopants": {"Ca": {"effective_coordination_number": 5.03, "oxygen_bond_angstrom": 2.386, "share_of_its_oxygens_on_Si": 0.46, "share_of_its_oxygens_on_Hf": 0.54}, "Sn": {"effective_coordination_number": 4.61, "oxygen_bond_angstrom": 2.008, "share_of_its_oxygens_on_Si": 0.19, "share_of_its_oxygens_on_Hf": 0.57}}, "Si_O_Si_bridges": 45, "oxygens_on_one_Si": 6, "O_O_bonds": 0}, "structure_from_the_learned_potentials": {"cell_angstrom": [10.5, 10.5, 29.0], "elements": "Si O Si Si Si O O O O Si O O Si O O O O O Si O O Si O O Si Si O Si O Si O O O O Si O O Si O Si O O O Si Si O Si Si Si O Si O O O Si O O O O O O O O Si O O O O O Si O O Hf O Hf O O O O O O Hf O O O Hf Hf O Hf O O Hf Hf Hf O O Hf O Hf O O Hf Hf Hf O Hf O O O Hf O O Hf Hf Hf O O O O O O Hf O O Hf O O O O O O O O O O Hf O O Hf Hf O O O O O O Ca Ca Sn O Sn O O O Sn O O Sn O O Sn O O O O Sn", "tags": "0000100111000100000111001101100111011011100001101100001110011011110010002212121222122121222221112111211221222211221221211221112222211111121111111111111111111111111111", "positions_angstrom": [[8.664, 9.329, 6.156], [10.185, 8.838, 6.095], [7.684, 6.596, 6.009], [7.259, 2.282, 8.435], [8.076, 9.679, 12.653], [2.057, 10.131, 6.077], [5.978, 1.662, 7.641], [2.87, 5.896, 11.814], [5.004, 7.439, 11.777], [2.854, 2.424, 8.97], [9.453, 3.037, 5.162], [3.985, 9.291, 7.552], [4.941, 5.082, 6.182], [9.905, 10.374, 9.082], [10.035, 4.465, 7.411], [1.264, 8.725, 8.14], [8.048, 9.364, 7.676], [1.68, 3.224, 8.208], [7.469, 8.053, 8.475], [3.31, 5.154, 16.809], [3.597, 7.335, 9.561], [2.344, 10.031, 13.3], [6.226, 5.941, 5.666], [8.746, 0.332, 5.545], [5.299, 4.38, 9.085], [4.029, 6.459, 10.885], [8.416, 2.32, 7.319], [9.201, 0.815, 10.2], [4.239, 3.194, 9.113], [5.539, 1.998, 6.095], [4.389, 0.881, 5.825], [0.189, 6.412, 12.176], [0.2, 8.31, 10.537], [7.845, 1.496, 9.691], [3.386, 0.126, 6.866], [2.473, 2.25, 10.527], [0.539, 5.034, 9.831], [2.026, 5.938, 6.029], [8.773, 0.004, 11.495], [5.022, 9.088, 11.71], [6.775, 3.742, 8.979], [6.88, 1.986, 5.172], [7.811, 8.13, 5.407], [4.512, 8.522, 8.853], [0.859, 4.606, 8.325], [0.496, 3.981, 12.264], [1.392, 1.214, 11.085], [1.22, 8.806, 6.519], [10.21, 4.967, 11.233], [5.15, 5.328, 10.408], [9.922, 4.499, 5.782], [8.8, 5.603, 5.387], [1.813, 5.718, 7.63], [5.887, 7.891, 8.334], [0.098, 8.052, 12.11], [8.669, 4.911, 11.077], [3.439, 8.42, 16.042], [4.932, 5.23, 7.785], [3.539, 5.602, 5.564], [1.701, 10.339, 10.246], [3.78, 9.66, 12.576], [0.9, 5.006, 5.266], [4.845, 9.516, 10.144], [0.649, 9.407, 9.451], [7.854, 8.001, 10.003], [9.083, 8.336, 12.75], [4.967, 3.49, 5.871], [1.839, 7.519, 5.776], [6.22, 3.469, 18.255], [8.409, 1.913, 5.748], [7.998, 6.759, 7.623], [3.024, 1.074, 8.11], [6.29, 5.235, 22.312], [7.402, 3.486, 22.022], [4.763, 0.093, 19.557], [10.123, 10.483, 21.824], [3.612, 4.973, 19.692], [7.732, 1.736, 23.836], [0.725, 6.027, 14.863], [4.923, 1.733, 23.788], [10.122, 3.478, 21.82], [3.626, 10.483, 23.411], [0.588, 0.26, 18.002], [2.154, 10.482, 22.019], [7.403, 10.488, 22.022], [4.65, 6.959, 16.498], [1.038, 1.732, 22.301], [0.597, 6.658, 17.972], [1.04, 8.733, 22.304], [2.481, 8.734, 23.834], [2.481, 1.735, 23.827], [8.878, 3.483, 23.409], [1.04, 5.232, 22.302], [10.059, 3.466, 19.618], [6.009, 8.548, 16.571], [1.644, 0.839, 12.623], [6.291, 8.737, 22.31], [5.815, 6.305, 18.023], [9.969, 6.914, 19.636], [10.407, 1.779, 10.707], [4.874, 10.486, 21.828], [4.827, 6.819, 19.702], [2.066, 1.602, 18.304], [8.877, 10.485, 23.411], [7.734, 5.234, 23.838], [4.162, 10.353, 16.175], [10.175, 1.734, 23.78], [4.924, 5.234, 23.787], [2.152, 6.983, 22.02], [6.287, 1.736, 22.311], [8.864, 1.802, 19.928], [2.889, 3.861, 14.034], [3.626, 6.982, 23.412], [3.624, 3.483, 23.411], [10.03, 0.09, 19.707], [10.121, 6.982, 21.82], [4.924, 8.732, 23.784], [3.309, 7.206, 18.437], [2.481, 5.233, 23.833], [2.602, 10.417, 14.834], [5.704, 0.507, 17.898], [8.88, 6.983, 23.412], [7.734, 8.739, 23.838], [0.878, 1.722, 20.149], [4.92, 3.456, 19.773], [1.207, 3.508, 18.232], [4.873, 6.983, 21.827], [10.176, 5.231, 23.777], [4.873, 3.483, 21.828], [2.153, 3.485, 22.016], [10.176, 8.728, 23.78], [5.433, 0.467, 14.874], [0.411, 8.723, 20.061], [5.523, 8.722, 20.026], [3.218, 10.246, 18.229], [7.812, 9.027, 17.221], [0.853, 5.281, 20.164], [7.402, 6.986, 22.027], [7.457, 1.709, 18.423], [7.534, 5.165, 18.348], [3.27, 1.944, 16.65], [6.147, 5.224, 20.227], [5.27, 5.691, 15.07], [8.332, 7.332, 18.505], [8.267, 10.088, 18.895], [8.866, 5.165, 19.861], [7.329, 6.536, 11.509], [1.622, 8.67, 17.432], [2.091, 5.387, 18.432], [9.243, 8.317, 16.032], [7.157, 1.388, 14.931], [3.592, 1.926, 19.614], [1.26, 8.773, 13.007], [8.112, 5.48, 16.365], [3.865, 3.612, 15.667], [7.943, 0.728, 16.664], [7.957, 6.05, 13.792], [9.356, 6.6, 15.101], [6.116, 1.665, 20.182], [8.012, 3.037, 14.258], [1.673, 5.182, 13.266], [8.167, 10.451, 14.034], [5.77, 3.104, 15.501], [8.708, 3.398, 18.056], [6.512, 9.357, 12.316], [6.983, 4.635, 14.854]]}, "structure_after_r2SCAN": {"cell_angstrom": [10.5, 10.5, 29.0], "elements": "Si O Si Si Si O O O O Si O O Si O O O O O Si O O Si O O Si Si O Si O Si O O O O Si O O Si O Si O O O Si Si O Si Si Si O Si O O O Si O O O O O O O O Si O O O O O Si O O Hf O Hf O O O O O O Hf O O O Hf Hf O Hf O O Hf Hf Hf O O Hf O Hf O O Hf Hf Hf O Hf O O O Hf O O Hf Hf Hf O O O O O O Hf O O Hf O O O O O O O O O O Hf O O Hf Hf O O O O O O Ca Ca Sn O Sn O O O Sn O O Sn O O Sn O O O O Sn", "tags": "0000100111000100000111001101100111011011100001101100001110011011110010002212121222122121222221112111211221222211221221211221112222211111121111111111111111111111111111", "positions_angstrom": [[8.664, 9.329, 6.156], [10.185, 8.838, 6.095], [7.684, 6.596, 6.009], [7.259, 2.282, 8.435], [8.08, 9.509, 12.59], [2.057, 10.131, 6.077], [5.978, 1.662, 7.641], [2.946, 5.814, 11.792], [5.033, 7.402, 11.767], [2.842, 2.412, 8.977], [9.453, 3.037, 5.162], [3.985, 9.291, 7.552], [4.941, 5.082, 6.182], [9.856, 10.266, 9.169], [10.035, 4.465, 7.411], [1.264, 8.725, 8.14], [8.048, 9.364, 7.676], [1.68, 3.224, 8.208], [7.469, 8.053, 8.475], [3.487, 4.811, 16.624], [3.612, 7.318, 9.562], [2.28, 9.872, 13.268], [6.226, 5.941, 5.666], [8.746, 0.332, 5.545], [5.3, 4.361, 9.066], [4.077, 6.427, 10.856], [8.416, 2.32, 7.319], [9.174, 0.769, 10.239], [4.22, 3.197, 9.151], [5.539, 1.998, 6.095], [4.389, 0.881, 5.825], [0.236, 6.256, 12.196], [0.252, 8.128, 10.477], [7.844, 1.47, 9.687], [3.386, 0.126, 6.866], [2.469, 2.171, 10.533], [0.56, 4.997, 9.845], [2.026, 5.938, 6.029], [8.749, 0.032, 11.588], [5.006, 9.047, 11.699], [6.78, 3.734, 8.978], [6.88, 1.986, 5.172], [7.811, 8.13, 5.407], [4.512, 8.522, 8.853], [0.859, 4.606, 8.325], [0.547, 3.822, 12.227], [1.387, 1.14, 11.101], [1.22, 8.806, 6.519], [10.241, 4.855, 11.243], [5.207, 5.316, 10.392], [9.922, 4.499, 5.782], [8.8, 5.603, 5.387], [1.813, 5.718, 7.63], [5.887, 7.891, 8.334], [0.084, 7.877, 12.041], [8.699, 4.779, 11.087], [3.754, 8.141, 15.916], [4.932, 5.23, 7.785], [3.539, 5.602, 5.564], [1.675, 10.246, 10.292], [3.74, 9.551, 12.576], [0.9, 5.006, 5.266], [4.817, 9.508, 10.15], [0.633, 9.325, 9.472], [7.847, 7.982, 10.005], [9.031, 8.148, 12.55], [4.967, 3.49, 5.871], [1.839, 7.519, 5.776], [6.335, 3.041, 18.13], [8.409, 1.913, 5.748], [7.998, 6.759, 7.623], [3.024, 1.074, 8.11], [6.397, 4.801, 22.162], [7.508, 3.051, 21.872], [4.835, -0.334, 19.384], [10.23, 10.048, 21.674], [3.731, 4.544, 19.499], [7.839, 1.302, 23.686], [0.985, 5.658, 14.845], [5.03, 1.298, 23.638], [10.229, 3.044, 21.67], [3.732, 10.048, 23.261], [0.659, -0.144, 17.841], [2.26, 10.047, 21.869], [7.51, 10.053, 21.872], [4.928, 6.617, 16.287], [1.145, 1.298, 22.151], [0.713, 6.234, 17.779], [1.147, 8.298, 22.154], [2.588, 8.299, 23.684], [2.588, 1.301, 23.677], [8.985, 3.048, 23.259], [1.147, 4.797, 22.152], [10.181, 3.064, 19.475], [6.47, 7.951, 16.306], [1.643, 0.742, 12.648], [6.398, 8.302, 22.16], [5.941, 5.895, 17.878], [10.118, 6.504, 19.475], [10.411, 1.714, 10.713], [4.981, 10.051, 21.678], [4.926, 6.406, 19.532], [2.138, 1.21, 18.162], [8.984, 10.05, 23.261], [7.841, 4.799, 23.688], [4.187, 10.131, 16.044], [10.282, 1.299, 23.63], [5.031, 4.8, 23.637], [2.259, 6.548, 21.87], [6.394, 1.301, 22.161], [8.994, 1.384, 19.812], [3.088, 3.563, 13.843], [3.733, 6.547, 23.262], [3.73, 3.048, 23.261], [10.142, -0.336, 19.559], [10.228, 6.547, 21.67], [5.031, 8.298, 23.634], [3.411, 6.822, 18.298], [2.588, 4.798, 23.683], [2.507, 10.091, 14.85], [5.772, 0.054, 17.727], [8.987, 6.549, 23.262], [7.841, 8.305, 23.688], [1.002, 1.298, 19.99], [5.021, 3.028, 19.629], [1.318, 3.128, 18.075], [4.98, 6.549, 21.677], [10.283, 4.796, 23.627], [4.98, 3.048, 21.678], [2.26, 3.05, 21.866], [10.283, 8.294, 23.63], [5.476, 0.228, 14.762], [0.524, 8.304, 19.931], [5.602, 8.305, 19.867], [3.265, 9.881, 18.065], [8.112, 8.652, 17.01], [0.989, 4.873, 20.003], [7.509, 6.552, 21.877], [7.576, 1.289, 18.328], [7.649, 4.74, 18.24], [3.368, 1.646, 16.516], [6.255, 4.796, 20.079], [5.478, 5.38, 14.824], [8.506, 6.946, 18.347], [8.376, 9.688, 18.755], [8.996, 4.764, 19.724], [7.388, 6.439, 11.455], [1.695, 8.285, 17.056], [2.234, 5.004, 18.237], [9.668, 7.934, 15.97], [7.241, 1.075, 14.852], [3.689, 1.517, 19.449], [1.199, 8.641, 12.956], [8.302, 5.016, 16.269], [4.014, 3.27, 15.499], [8.058, 0.402, 16.558], [8.236, 5.755, 13.762], [9.609, 6.156, 15.135], [6.206, 1.217, 20.03], [8.093, 2.664, 14.046], [1.842, 4.918, 13.171], [8.212, 10.035, 14.091], [5.932, 2.822, 15.43], [8.823, 2.977, 17.952], [6.488, 9.355, 12.281], [7.173, 4.305, 14.67]]}, "run_times": ["melt and quench of 2 cells with the learned potential PET-MAD, 64 runs (166 atoms): 2,030 to 5,473 s each on 4 vCPUs (AMD EPYC, Intel Xeon).", "r²SCAN relaxation, 126 runs (166 atoms): 122 to 878 s each on 16 vCPUs (AMD EPYC, Intel Xeon).", "HSE06 single point, 4 runs (166 atoms): 543 to 712 s each on 16 vCPUs (AMD EPYC, Intel Xeon)."]}